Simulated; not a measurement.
{"formula": "Zr4Mo2Ga3C3", "space_group": "C2/c", "property": "plasma frequency and Fermi velocity", "method": {"name": "r²SCAN", "program": "The DFT code and BoltzTraP2 26.3.1", "known_error": "In our tests on 28 metals, its plasma frequencies missed the measured ones by 13% in the median and were mostly too high, most of all in the magnets Fe and FeSn, at 1.7 and 2.6 times the measured."}, "notes": ["BoltzTraP2 interpolated the bands from 3128 irreducible k-points. The sums over the Fermi surface are at 300 K, without spin–orbit coupling. The plasma frequency is Drude's, unscreened. All electrons are taken to have one mean free path λ, which isn't calculated. Correlations that make electrons heavier are left out."], "values": {"plasma_frequency_eV": 2.4, "rms_fermi_velocity_1e5_m_per_s": 3.32, "resistivity_times_mean_free_path_1e-16_ohm_m2": 29.9, "lowest_plasma_frequency_eV": 1.79, "highest_plasma_frequency_eV": 2.91, "resistivity_times_mean_free_path_along_best_axis_1e-16_ohm_m2": 21.3, "resistivity_times_mean_free_path_along_worst_axis_1e-16_ohm_m2": 49.6}, "structure": {"cell": {"a": 9.674, "b": 5.6, "c": 13.935, "beta": 103.47}, "sites": [["Zr", "8f", 0.1158, 0.0798, 0.0976], ["Zr", "8f", 0.2155, 0.0862, 0.4024], ["Mo", "8f", 0.0608, 0.4135, 0.9209], ["Ga", "4e", 0, 0.8589, 0.25], ["Ga", "8f", 0.1385, 0.4469, 0.2487], ["C", "4c", 0.25, 0.25, 0], ["C", "8f", 0.0818, 0.2544, 0.5001]], "relaxed_in": "r²SCAN", "starting_structure": "a calculated one from the Open Quantum Materials Database"}, "ground_state": {"method": "r²SCAN", "program": "dft", "energy_above_hull_meV_per_atom": 26, "magnetic_order": "none"}, "notes_on_the_results": {"notes": ["The plasma frequency is 2.91 eV at 5° from a, 2.37 along b and 1.79 at 5° from the normal to the ab plane, with a root mean square of 2.40. On their own k-mesh, these sums have 0.31 states per eV and atom at the Fermi level.", "The resistivity times λ is 21.3 × 10⁻¹⁶ Ω m² at 3° from a, 30.1 along b and 49.6 at 3° from the normal to the ab plane, with a harmonic mean of 29.9."]}, "run_times": {"this_property": ["r²SCAN single point with band energies, 13 runs (24 atoms, 144 k-points): from 21 s (bands at 164 k-points) to 2.4 min (bands at 320 k-points) on 16 vCPUs, summing to 21 min.", "BoltzTraP2, band interpolation and Boltzmann transport, 5 runs (24 atoms, 8 bands): from 3 s (61 irreducible k-points) to 61 s (3,128 irreducible k-points) on 4 vCPUs (AMD EPYC), summing to 80 s.", "Together these used 5.7 vCPU-hours."]}}